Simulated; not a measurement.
{"formula": "CuCrSe2", "space_group": "R3m", "property": "surface energy and band edges", "of": {"face": "(1 0 -1 1)", "terminations": ["Se, with Cu at 0.39 Å beneath it as cut", "Se, with Cr at 0.81 Å beneath it as cut"]}, "method": {"name": "r²SCAN on a slab", "program": "dft", "known_error": "Magnets with a gap are untested, and on ten faces of other crystals ionisation energies were on average 0.8 eV too low in r²SCAN and 0.4 eV off in HSE06, and up to 1.7 and 1.1 too low."}, "notes": ["Those differ slightly, which adds to the error of any difference between the runs, and can by itself fail a check.", "The slab was started in the crystal's magnetic order, and no other was tried at the face.", "The band edges given are the crystal's own.", "The surface stress is rough: in our test on one face of a metal, it went from 0.8 to 1.9 N/m with the mesh and the thickness.", "The moments are sizes, for each element's outermost atoms, however deep those lie. Each is within a sphere whose radius is about 0.4 of its atom's shortest bond, so a change in that bond at the face changes the value by that alone.", "The cut breaks 8.3 Cr–Se (2.51 to 2.63 Å) and 4.2 Cu–Se (2.47 Å) bonds per nm², for the two new faces together.", "The slab's two sides differ, so its energy and stress are their means, and any pair of numbers is in the order of the terminations.", "The slab's atoms weren't shaken in DFT, so any distortion that orders the orbitals at the face may have been missed. In our tests with a U on six faces whose ions have a choice of orbitals, shaking lowered two surface energies, by 12 and 23%.", "The slab is bare and stoichiometric. A learned potential (PET-OMat) chose its cut and starting positions, from which r²SCAN relaxed it, with its middle held. A reconstruction may have been missed.", "The remaining notes are on the crystal's structure and ground state.", "r²SCAN can choose the wrong magnetic order, or give one to a crystal that really has none."], "caution": "Some of these results are doubtful; see the notes after them.", "values": {"mean_surface_energy_J_per_m2": 0.6, "ionisation_energy_eV": [5.26, 5.44], "electron_affinity_eV": [4.88, 5.06], "work_function_eV": [5.1, 5.28], "mean_tensile_surface_stress_averaged_over_directions_N_per_m": 0.4, "outer_atoms_move_out_from_slab_middle_A": [{"Se": 0.06}, {"Se": -0.01}], "moment_within_spheres_of_topmost_atoms_μB": [{"Cr": 3.05}, {"Cr": 2.99}], "their_moment_within_spheres_in_the_crystal_μB": [{"Cr": 2.95}, {"Cr": 2.95}]}, "structure": {"cell": {"a": 3.725, "c": 19.067}, "sites": [["Cu", "3a", 0, 0, 0], ["Cr", "3a", 0, 0, 0.1434], ["Se", "3a", 0, 0, 0.397], ["Se", "3a", 0, 0, 0.8783]], "relaxed_in": "r²SCAN", "starting_structure": "a measured one from the Crystallography Open Database", "slab": {"atoms": 48, "thickness_A": 19.1, "surface_cell": {"a": 3.72, "b": 12.89, "gamma": 90.0}}}, "ground_state": {"method": "r²SCAN", "program": "dft", "energy_above_hull_meV_per_atom": 37, "magnetic_order": "antiferromagnetic"}, "notes_on_the_results": {"notes": ["The slab has no gap. That may be because its faces have states of their own or charge passes between them, but also because its d or f electrons have filled other orbitals than in the crystal, so all its values are doubtful.", "A calculation of the band edges in HSE06 failed.", "The surface stress isn't converged with thickness: a thinner slab gives 0.6 N/m.", "The remaining notes are on the crystal's structure and ground state.", "Learned potentials relaxed some other structures of this formula and put them higher, and DFT didn't calculate them, so one may still be lower.", "Without a U, the gap in r²SCAN of a compound with moments on an open d shell can be several times too narrow."]}, "run_times": {"this_property": ["The learned potential PET-OMat, first guess at the structure, which DFT may not use (8 atoms): 8 s on 4 vCPUs (Intel Xeon).", "The learned potential PET-OMat, screening and relaxations of candidate slabs, 3 runs (at most 96 atoms): from 38 s (1 face) to 4.1 min (12 faces) on 16 vCPUs, summing to 5.6 min.", "r²SCAN single point, 21 runs (spin-polarised): from 22 s (8 atoms, 208 k-points) to 6.1 min (48 atoms, 60 k-points, cell with vacuum) on 16 vCPUs (AMD EPYC), summing to 53 min.", "r²SCAN single point, 2 runs (8 atoms, spin-polarised): 58 s (264 k-points) and 61 s (285 k-points) on 4 vCPUs (AMD EPYC).", "r²SCAN relaxation in a fixed cell, 11 runs (spin-polarised, cell with vacuum): from 48 s (32 atoms, 12 k-points, 4 steps) to 6.3 min (48 atoms, 30 k-points, 8 steps) on 16 vCPUs (AMD EPYC), summing to 27 min.", "HSE06 single point with band energies (8 atoms, 64 k-points, bands at 4 k-points, spin-polarised): 52 s on 16 vCPUs (AMD EPYC).", "PBEsol+U single point, 6 runs (8 atoms, 16 k-points, spin-polarised): 3 to 10 s each on 4 vCPUs, summing to 45 s.", "PBEsol+U search for the lowest filling of the orbitals (8 atoms, 16 k-points, spin-polarised, light settings): 11 s on 4 vCPUs (Intel Xeon 6975P-C).", "HSE06 single point with band energies (8 atoms, 64 k-points, bands at 4 k-points, spin-polarised): 2.2 min on 16 vCPUs (AMD EPYC).", "r²SCAN single point with band energies, 2 runs (8 atoms, bands at 1 k-point, spin-polarised): 10 s (64 k-points) and 15 s (128 k-points) on 4 vCPUs (AMD EPYC).", "r²SCAN single point with band energies, 2 runs (spin-polarised, cell with vacuum): 7.5 min (72 atoms, 15 k-points, bands at 17 k-points) and 8.5 min (48 atoms, 60 k-points, bands at 21 k-points) on 16 vCPUs (AMD EPYC).", "HSE06 single point, unfinished, 3 runs (32 atoms, 12 k-points, spin-polarised, cell with vacuum): 5.0 h each on 16 vCPUs (AMD EPYC), summing to 15 h.", "HSE06 single point (48 atoms, 6 k-points, spin-polarised, cell with vacuum): 82 min on 32 vCPUs (AMD EPYC).", "Together these used 312 vCPU-hours.", "These runs were for 4 cuts of its faces together."]}}